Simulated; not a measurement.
{"formula": "ZrCl3", "space_group": "P6_3/mcm", "property": "relaxed structure and ground state", "method": {"name": "rVV10", "program": "VASP 6.6.1", "in_general": "The crystal is relaxed with density functional theory in VASP, a plane-wave PAW code, using rVV10, a nonlocal van der Waals functional, with spin. DFT starts from a learned potential's guess (PET-MAD or PET-OMat) where that lies near the starting structure, and from the starting structure too where the guess goes far. A few collinear magnetic orders are tried wherever a moment survives, and the relaxation keeps the starting symmetry unless such an order lowers it. All this is at 0 K, for perfectly ordered crystals, without zero-point energy, spin–orbit coupling or a Hubbard U. VASP gives the energies, forces and stresses, and our own optimiser moves the atoms and the cell, with the stress corrected for the finite cutoff.", "caveats": ["This is the usual hexagonal ZrCl₃. We have no sound measured structure of a monoclinic one."]}, "values": {"volume_Å3_per_atom": 26.3, "density_g_per_cm3": 3.12, "formation_energy_eV_per_atom": -1.948, "band_gap_eV": 0.0, "magnetic_order": "none"}, "structure": {"cell": {"a": 6.313, "c": 6.096}, "sites": [["Zr", "2b", 0, 0, 0], ["Cl", "6g", 0.3279, 0, 0.25]], "relaxed_in": "rVV10", "starting_structure": "a calculated one from the Materials Project", "before_relaxation": {"space_group": "P6_3/mcm", "cell": {"a": 6.536, "c": 6.049}, "sites": [["Zr", "2b", 0, 0, 0], ["Cl", "6g", 0.3141, 0, 0.25]]}}, "notes_on_the_results": {"notes": ["Relaxed ZrCl₃: space group P6_3/mcm, 8 atoms in the primitive cell, 26.30 Å³ per atom, 3.12 g/cm³", "Neighbours: Zr has 6 Cl at 2.57 Å and 2 Zr at 3.05 Å [ZrCl₆ octahedron]. Cl has 2 Zr at 2.57 Å (73° apart).", "The strongest bonds, judged by their lengths, form chains, and the shortest contact between those is Cl–Cl at 3.67 Å.", "Formation energy: −1.948 eV per atom, from hcp Zr (space group P6_3/mmc) and Cl₂ molecules.", "Magnetism: no moments. No lower state came from starting with parallel or opposed spins.", "Band gap (rVV10): none, so it is a metal. The density of states at the Fermi level, averaged over about 0.1 eV, is 0.37 per eV per atom."]}, "run_times": {"this_calculation": ["VASP, rVV10 single point, 6 runs (8 atoms): from 24 s (80 k-points, light settings) to 77 s (6×6×6 k-mesh) on 16 vCPUs, summing to 4.5 min.", "VASP, rVV10 single point, 4 runs (16 atoms, spin-polarised, light settings): from 60 s (48 k-points) to 1.7 min (40 k-points) on 32 vCPUs, summing to 5.7 min.", "The learned potential PET-OMat, finite-difference Hessian to precondition DFT's relaxation, 3 runs (8 atoms): 7 to 9 s each on 4 vCPUs (AMD EPYC), summing to 24 s.", "VASP, rVV10 relaxation, 3 runs (8 atoms): from 1.7 min (5×5×5 k-mesh, 4 steps) to 3.9 min (7×7×7 k-mesh, 3 steps) on 16 vCPUs, summing to 7.5 min.", "VASP, rVV10 single point with band energies (8 atoms, 5×5×5 k-mesh, bands at 282 k-points): 3.0 min on 16 vCPUs (AMD EPYC).", "Together these used 7.1 vCPU-hours."]}}